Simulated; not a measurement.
{"formula": "ScPdPtSn", "space_group": "F-43m", "property": "relaxed structure and formation energy", "method": {"name": "r²SCAN", "program": "our DFT code", "known_error": "On alloys and other crystals with few anions or none in our tests, it missed measured formation enthalpies by 0.05 eV per atom and volumes by 1.5% on average. Its competing phases and elements may have used any of our builds. Put on one zero, their energies agreed within 0.13 meV per atom in nine of ten, but about one magnetic run in fifty ended in another state."}, "notes": ["A learned potential took the relaxation's first steps, and DFT finished it. No distortion of lower symmetry was looked for, except any that an order of spins or orbitals brings, so the crystal may be unstable against one.", "The values with spin–orbit coupling rest on a further run, with no atom moved. All the others leave it out. In our tests on six compounds, our DFT code and VASP differed by 0.01 eV per atom on average in the coupling's effect on the formation energy.", "The hull is built from a list of measured and predicted phases of these elements, in the same method. Most of those were relaxed by a learned potential and then loosely by DFT, which in a few left the potential's cell as it was.", "In our tests the cohesive energies of 22 transition metals missed by 0.4 eV per atom on average, and a compound carries its elements' errors in proportion.", "The states at the Fermi level are averaged over about 0.1 eV.", "The formation energy is relative to hcp Sc (ferromagnetic in r²SCAN, unlike the real metal; the moments lower that metal by about 40 meV per Sc atom), fcc Pd (ferromagnetic in r²SCAN, unlike the real metal; the moments lower that metal by about 10 meV per Pd atom), fcc Pt and grey Sn.", "Our list of phases has no other structure of this formula, so none was compared.", "r²SCAN puts grey tin, the reference for Sn, about 0.1 eV per atom too far below white tin, the metal (against the real difference in Mehl et al., arXiv:2010.07168). So a metal's formation energy can be about 0.1 eV too high for each Sn atom, as our fit to measured intermetallics also finds, with a wide scatter. That changes its energy above the hull only where elemental Sn is a competing phase."], "values": {"formation_energy_eV_per_atom": -0.943, "energy_above_hull_meV_per_atom": 21, "cohesive_energy_eV_per_atom": 5.21, "band_gap_eV": 0.0, "states_at_fermi_level_per_eV_per_atom": 0.41, "unenhanced_sommerfeld_coefficient_mJ_per_K2_per_mol_of_atoms": 0.98, "density_g_per_cm3": 11.0, "volume_Å3_per_atom": 17.55, "magnetic_order": "none", "formation_energy_with_spin_orbit_eV_per_atom": -0.923, "band_gap_with_spin_orbit_eV": 0.0, "states_at_fermi_level_with_spin_orbit_per_eV_per_atom": 0.42, "dimensions_of_bonding": 3, "is_polar": false, "nearest_neighbours_Å": {"Pd–Sn": 2.84, "Sc–Pd": 2.84, "Sc–Pt": 2.84}, "neighbours": {"Sc": "4 Pd at 2.84 Å, 4 Pt at 2.84 Å and 6 Sn at 3.27 Å", "Pd": "4 Sn at 2.84 Å, 4 Sc at 2.84 Å and 6 Pt at 3.27 Å", "Pt": "4 Sc at 2.84 Å, 4 Sn at 2.84 Å and 6 Pd at 3.27 Å", "Sn": "4 Pd at 2.84 Å, 4 Pt at 2.84 Å and 6 Sc at 3.27 Å"}, "lowest_mixture_of_other_formulas": [{"formula": "ScPtSn", "space_group": "F-43m", "share_of_atoms": 0.375, "formation_energy_eV_per_atom": -1.107, "structure_is_from": "OQMD"}, {"formula": "ScPd2Sn", "space_group": "Fm-3m", "share_of_atoms": 0.25, "formation_energy_eV_per_atom": -0.888, "structure_is_from": "the Materials Project"}, {"formula": "Pd2Sn", "space_group": "Pnma", "share_of_atoms": 0.188, "formation_energy_eV_per_atom": -0.528, "structure_is_from": "the Materials Project"}, {"formula": "ScPt2", "space_group": "I4_1/amd", "share_of_atoms": 0.188, "formation_energy_eV_per_atom": -1.218, "structure_is_from": "Alexandria"}], "energy_above_that_mixture_meV_per_atom": 21}, "structure": {"cell": {"a": 6.549}, "sites": [["Sc", "4a", 0, 0, 0], ["Pd", "4c", 0.25, 0.25, 0.25], ["Pt", "4d", 0.75, 0.75, 0.75], ["Sn", "4b", 0.5, 0.5, 0.5]], "relaxed_in": "r²SCAN", "before_relaxation": {"source": "a calculated one from the Alexandria database", "space_group": "F-43m", "cell": {"a": 6.597}, "sites": [["Sc", "4a", 0, 0, 0], ["Pd", "4c", 0.25, 0.25, 0.25], ["Pt", "4d", 0.75, 0.75, 0.75], ["Sn", "4b", 0.5, 0.5, 0.5]]}}, "notes_on_the_results": {"notes": ["The ScPtSn in the mixture lies 28 meV per atom below a measured form, which is in space group P-62c (COD 7222598).", "No lower state came from starting with parallel or opposed spins."]}, "run_times": {"relaxation_and_ground_state": ["The learned potential PET-MAD, first guess at the structure, which DFT may not use (4 atoms): 12 s on 4 vCPUs (AMD EPYC).", "Our DFT code, r²SCAN single point, 8 runs: from 5 s (4 atoms, 432 k-points, light settings) to 16 s (8 atoms, 256 k-points, spin-polarised, light settings) on 4 vCPUs (AMD EPYC), summing to 68 s.", "Our DFT code, r²SCAN relaxation, 2 runs (4 atoms, 4 steps): 10 s (8×8×8 k-mesh) and 15 s (14×14×14 k-mesh) on 4 vCPUs (AMD EPYC).", "Our DFT code, r²SCAN single point with band energies (4 atoms, 9×9×9 k-mesh, bands at 108 k-points): 8 s on 4 vCPUs (AMD EPYC).", "Our DFT code, r²SCAN single point with density of states (4 atoms, 2,000 k-points): 11 s on 4 vCPUs (AMD EPYC).", "Our DFT code, r²SCAN+SOC single point with density of states (4 atoms, 2,000 k-points): 13 s on 16 vCPUs (AMD EPYC).", "Together these used 12 vCPU-minutes."]}}